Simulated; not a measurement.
{"formula": "MgMnIn2Br6", "space_group": "P-1", "property": "effective masses", "method": {"name": "r²SCAN+U+rVV10 without spin–orbit coupling or phonons, as the bare bands' conductivity masses, averaged over each edge's carriers at 300 K", "program": "The DFT code and BoltzTraP2 26.3.1", "known_error": "We have no test on magnets, whose masses depend strongly on the functional and the U."}, "notes": ["A carrier's mass is the harmonic mean over directions.", "The distance to the next band is the least at one k-point, among the states within 0.1 eV of the edge.", "Spin–orbit coupling on its heavy atoms can change the masses markedly.", "The moments are held in their order, which a real crystal may have lost at 300 K. Another order, even of nearly the same energy, can halve or double a heavy mass.", "These masses can depend strongly on the U, and with the same U two codes differed by a quarter in one of our tests. Real carriers in such a crystal may hop as small polarons, which are left out.", "The remaining notes are on the crystal's structure and ground state.", "In our tests on five chlorides and bromides, the gap in r²SCAN with a U was up to 1.5 eV too narrow.", "r²SCAN+U+rVV10 can choose the wrong magnetic order, or give one to a crystal that really has none."], "values": {"electron_mass_mₑ": 0.44, "electron_masses_by_direction_mₑ": {"at 3° from [110]": 0.33, "at 18° from [1−10]": 0.46, "at 18° from the normal to the ab plane": 0.61}, "electron_density_of_states_mass_mₑ": 0.44, "effective_density_of_conduction_states_at_300_K_per_cm3": 7.2e+18, "distance_to_the_next_conduction_band_of_its_spin_eV": 0.22, "hole_mass_mₑ": 2.2, "hole_masses_by_direction_mₑ": {"at 12° from [101]": 1.7, "at 8° from [110]": 2.1, "at 12° from [011]": 3.5}, "hole_density_of_states_mass_mₑ": 4.0, "effective_density_of_valence_states_at_300_K_per_cm3": 2e+20, "distance_to_the_next_valence_band_of_its_spin_eV": 0.0}, "structure": {"cell": {"a": 7.294, "b": 7.296, "c": 7.446, "alpha": 118.71, "beta": 119.43, "gamma": 90.41}, "sites": [["Mg", "1a", 0, 0, 0], ["Mn", "1e", 0.5, 0.5, 0], ["In", "2i", 0.2373, 0.7645, 0.5017], ["Br", "2i", 0.2257, 0.2255, 0.4982], ["Br", "2i", 0.2113, 0.3226, 0.0354], ["Br", "2i", 0.3057, 0.8073, 1.0005]], "relaxed_in": "r²SCAN+U+rVV10 (U = 1.7 eV on Mn)", "starting_structure": "a calculated one from the Alexandria database"}, "ground_state": {"method": "r²SCAN+U+rVV10", "program": "dft", "energy_above_hull_meV_per_atom": 49, "magnetic_order": "antiferromagnetic"}, "notes_on_the_results": {"notes": ["The magnetic cell is twice as large as the crystal's primitive cell. That folds the bands, so the next band can be the same one, brought from another wavevector."]}, "run_times": {"this_property": ["r²SCAN+U+rVV10 single point with band energies, 7 runs (20 atoms, 90 k-points, spin-polarised): from 22 s (bands at 1 k-point) to 2.5 min (bands at 320 k-points) on 16 vCPUs (Intel Xeon), summing to 12 min.", "BoltzTraP2, band interpolation and Boltzmann transport (20 atoms, 12 bands, 684 irreducible k-points): 45 s on 4 vCPUs (AMD EPYC).", "Together these used 3.2 vCPU-hours."]}}